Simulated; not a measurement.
{"formula": "TaMnRuSn", "space_group": "F-43m", "property": "refractive index and optical absorption", "method": {"name": "r²SCAN by independent particles, moved to HSE06's gap, without excitons, local fields, phonons or spin–orbit coupling", "program": "dft"}, "notes": ["The onsets share the error of HSE06's gap. In our tests on eight compounds of Cr, Fe, Co or Ni without moments, HSE06's gap was always wider than the measured one, by 0.5 to 2.3 eV, about as much as it lay above plain r²SCAN's.", "The remaining notes are on the crystal's structure and ground state.", "In an intermetallic compound, boride, carbide or silicide of a transition metal, the gap in r²SCAN can be too wide as well as too narrow."], "caution": "Some of these results are doubtful; see the notes after them.", "structure": {"cell": {"a": 6.237}, "sites": [["Ta", "4a", 0, 0, 0], ["Mn", "4c", 0.25, 0.25, 0.25], ["Ru", "4d", 0.75, 0.75, 0.75], ["Sn", "4b", 0.5, 0.5, 0.5]], "relaxed_in": "r²SCAN", "starting_structure": "a calculated one from the Open Quantum Materials Database"}, "values": {"refractive_index_at_long_wavelengths": 4.48, "electronic_permittivity": 20.1, "refractive_index_at_589_nm": 5.52, "abbe_number": null, "onset_of_direct_absorption_at_1_per_μm_eV": 1.67, "onset_above_band_gap_eV": 0.91, "onset_of_direct_absorption_at_10_per_μm_eV": 2.2, "direct_absorption_at_589_nm_per_μm": 8.0, "efficiency_of_an_ideal_solar_cell_0.5_μm_thick_by_direct_absorption_percent": 9.7}, "ground_state": {"method": "r²SCAN", "program": "dft", "energy_above_hull_meV_per_atom": 93, "magnetic_order": "none"}, "notes_on_the_results": {"notes": ["The shift to HSE06's gap, of 0.99 eV, is probably set by d or f levels. It would then be false for the other transitions, and this spectrum far from the real one.", "Every transition is moved up by 0.99 eV, which makes the least direct gap 1.67 eV, as in HSE06. The band gap in HSE06 is 0.76 eV, and without phonons nothing is absorbed between the two.", "The transition across r²SCAN's least direct gap, at Γ, is weak: its Kane energy 2|p|²/m is 1.00 eV, as a mean over polarisations. Several states lie at each end, and the Kane energy is summed over those at one end. The first transition at that point whose mean Kane energy is 1 eV or more lies 2.24 eV higher.", "Up to 9 eV, the mean ε₂, smoothed, has peaks of 38 at 3.2 eV and 38 at 3.9 eV.", "Light of 589 nm lies above the direct gap, so the index there is the real part of a complex one, which we haven't tested and which can change fast with the wavelength. The index rises by 0.5288 from 656 to 486 nm, for an Abbe number of 8.6, which doesn't count, since the crystal absorbs at or near those wavelengths.", "Sunlight (AM1.5G) offers 56.8 mA/cm² above the band gap of 0.76 eV, of which a film 500 nm thick on a mirror, with no reflection at its front, absorbs 23.0 by direct transitions. With only the radiative loss of a perfect absorber with that gap, a film's efficiency would be 9.7%. With so indirect a gap a real film also absorbs with a phonon's help, as silicon does, and could be far more efficient. That is as uncertain as the absorption near the edge.", "The shift exceeds the gap that it corrects, so the strength of the absorption near the edge is uncertain.", "Spin–orbit coupling, which is left out, narrows the band gap by 0.11 eV, but hardly changes the least direct one."], "on_the_method": {"known_error": "In our test on pyrite, in which so large a shift was set by d levels, this method put the edge of absorption over 1 eV too high."}}, "run_times": {"this_property": ["HSE06 single point (4 atoms, 6×6×6 k-mesh): 9 s on 16 vCPUs (AMD EPYC).", "r²SCAN single point with independent-particle optics, 2 runs (4 atoms, 8×8×8 k-mesh): 11 s (1 k-point for the optics, 22 empty bands) and 41 s (29 empty bands) on 4 vCPUs (AMD EPYC).", "Together these used 5.9 vCPU-minutes."]}}